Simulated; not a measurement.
{"formula": "BaSrZn", "space_group": "I4mm", "property": "phonon-limited electrical resistivity", "method": {"name": "An attempt at harmonic phonons and their coupling to each spin's electrons by linear response in PBEsol, without spin–orbit coupling", "program": "dft", "known_error": "It leaves out magnons and disorder of the spins, and in our tests it gave 0.24 to 0.79 times the measured resistivities of seven magnets that are ordered at 300 K, and Fe's current a polarisation of 21%, against 77% measured in a film (arXiv:2412.20531)."}, "notes": ["It's in PBEsol since we don't run r²SCAN's linear response on magnets."], "caution": "The crystal's structure or ground state is in some doubt; see the notes after the results.", "structure": {"cell": {"a": 4.053, "c": 14.875}, "sites": [["Ba", "2a", 0, 0, 0], ["Sr", "2a", 0, 0, 0.2548], ["Zn", "2a", 0, 0, 0.6352]], "relaxed_in": "r²SCAN", "starting_structure": "a calculated one from the Open Quantum Materials Database"}, "values": {"resistivity_300K_microohm_cm": null}, "ground_state": {"method": "r²SCAN", "program": "dft", "energy_above_hull_meV_per_atom": 4, "magnetic_order": "ferromagnetic", "kind_of_order_is_decided_in_this_method": false}, "notes_on_the_results": {"notes": ["No value is given. PBEsol loses its moments, so the response would be of another state than the ground state's. Either state may be the real one.", "The remaining notes are on the crystal's structure and ground state.", "The magnetic order is undecided, since no order with opposed spins was tried. DFT often gives a metal weak moments that the real one lacks, so this one's may not be real."]}, "run_times": {"this_property": ["PBEsol single point (3 atoms, 64 k-points, spin-polarised): 9 s on 4 vCPUs (Intel Xeon).", "PBEsol relaxation, 2 runs (3 atoms): 20 s (400 k-points, 6 steps) and 49 s (1,944 k-points, 5 steps) on 4 vCPUs (Intel Xeon).", "PBEsol relaxation (3 atoms, 1,944 k-points, spin-polarised, 2 steps): 15 s on 16 vCPUs (Intel Xeon).", "Together these used 9.2 vCPU-minutes."]}}